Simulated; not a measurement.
{"step": "cyclo[CCCH2CHCHCHCHCH]* → CH2CHCHCHCHCHCC*", "face": "Cu(111)", "about": "Part of a network of reactions for the thermal atomic layer deposition of Cu on itself. The slab was cut from the crystal at rev-vdW-DF2's lattice (a = 3.608 Å), and is 6.2 Å thick, with its lowest 50% of atoms held. In rev-vdW-DF2's tests of this slab with Cl, CO and an adatom, a finer k-mesh than the energies' moved an energy of adsorption by up to 0.02 eV (1.4%), a wider cell (where the site was the same) by 0.03 eV (2.2%), and more held layers by 0.04 eV (3.0%), where the percentages are of those energies' mean size.", "method": "Plane-wave PAW DFT in our DFT code. rev-vdW-DF2 made the structures and vibrations, from starts that learned potentials proposed, and r²SCAN+rVV10, optB88-vdW and RPBE are single points on those structures. optB88-vdW is close kin to rev-vdW-DF2, so their agreement shows little, and RPBE has no dispersion, so it binds large fragments too weakly. A star marks what is adsorbed. Each fragment is alone in its cell on a clean face, where a film that grows is crowded and rough. Energies are electronic, with no zero-point energy unless they say so. The slab is Cu64, with its lowest 32 atoms held, in a cell of 0.90 nm² by 22.5 Å, with a dipole correction. Its k-mesh is 2×2 shifted for structures and 4×4 shifted for energies, which are extrapolated from a Gaussian smearing of 0.2 eV. Each energy had a search for lower electronic states. rev-vdW-DF2's also tested for a magnet, and the other methods have spin only where it found one. Wavenumbers are with the slab held still, so by the reduced mass the stretch of a bond to one of its atoms is too low, by up to about half where that atom is much the lighter. Reactants and products are each at their lowest found, and apart, from runs that aren't among those timed here. Atoms count as bonded within 1.22 times the sum of their covalent radii plus 0.1 Å, and hollows of different stacking aren't told apart.", "search": "The learned potential PET-MAD began 18 scans and 40 guesses with the bonds half made, and refined the lowest, which it also tried at 24 other places. Another learned potential climbed from 32 copies of the lowest tops. DFT tried 2 of the lowest paths, and a lower one may exist. Moves between sites and conformers are taken to be faster than the step. One calculator jumped between all these structures, which is the likely cause of any warning on its trajectory's energy.", "known_errors": ["Against 15 barriers of small molecules on Ru, Rh, Ir and NiAl, derived from measurements (three are those of functionals that match molecular beams, one of them RPBE), the mean absolute error was 0.41 eV (46% of the mean size) in rev-vdW-DF2, 0.50 (55%) in r²SCAN+rVV10, 0.35 (39%) in optB88-vdW and 0.16 (18%) in RPBE. On average rev-vdW-DF2 put the 7 from the gas 0.56 eV (77%) too low, the 5 splittings on the surface 0.29 eV (31%) too low and the 3 recombinations 0.28 eV (22%) too high. In rev-vdW-DF2, 29 differences between them of over 0.2 eV (0.87 on average) were 58% off, and 86% had the right sign. So rev-vdW-DF2 missed our pass mark (0.2 eV and 25%, with differences under 50% off and 85% right in sign). RPBE met it. Trends between faces are barely tested. No measured case had a halogen, a precursor or a large ligand, or was on Mo or a silicide.", "A random 162 steps were searched again on PET-MAD alone, about three times as hard and from another seed. In rev-vdW-DF2 its top was over 0.1 eV lower (about 14% of a typical barrier) in 24, and that much higher in 11. Only 10 of the lower ones were converged saddles that lead to the products, and those were at most 0.5 eV lower.", "As a test of the program alone, VASP made r²SCAN+rVV10 single points on the same structures for 1099 steps of smaller fragments without spin. Its barriers differed from our DFT code's by a mean 0.004 eV (0.6% of their mean size), and by at most 0.03."], "outcome": "The top is a saddle that was converged on DFT's forces, with a negative curvature along its mode. DFT relaxations from its two sides gave the structures before and after it. Those could stop at 0.05 eV/Å, so either may be a shelf and no true minimum.", "top_above_the_reactants_eV": {"rev-vdW-DF2": 0.82, "r²SCAN+rVV10": 0.97, "optB88-vdW": 0.66, "RPBE": 0.45, "range": "0.52 eV, 72% of their mean size (0.31 eV without RPBE)"}, "reaction_energy_eV": {"rev-vdW-DF2": 0.15, "r²SCAN+rVV10": 0.14, "optB88-vdW": 0.03, "RPBE": -0.07, "range": "0.22 eV, of values near zero (0.12 eV without RPBE)", "signs": "differ, but only by RPBE's"}, "rates": {"about": "By transition-state theory, at kT/h over the highest in free energy of the top and the two sides, with no tunnelling, diffusion or count of equivalent paths. Where two fragments meet, a constant is per site, and is to be multiplied by both coverages. The adsorbate's atoms vibrate harmonically on a rigid slab, with imaginary modes and those under 50 cm⁻¹ raised to that, which understates the entropy of what is loosely bound.", "°C": [200, 300, 400], "forward": {"rev-vdW-DF2_zero_point_change_to_the_top_eV": -0.04, "rev-vdW-DF2_prefactor_over_the_top_at_300_°C_per_s": "6.1e+13", "log10_rate_constant_per_s": {"rev-vdW-DF2": [5.4, 7.0, 8.0], "r²SCAN+rVV10": [3.8, 5.6, 6.9], "optB88-vdW": [7.1, 8.3, 9.2], "RPBE": [9.3, 10.2, 10.8], "range": [5.5, 4.6, 3.9], "range_without_RPBE": [3.3, 2.7, 2.3]}}, "backward": {"rev-vdW-DF2_zero_point_change_to_the_top_eV": 0.02, "rev-vdW-DF2_prefactor_over_the_top_at_300_°C_per_s": "8.2e+12", "log10_rate_constant_per_s": {"rev-vdW-DF2": [5.5, 6.8, 7.7], "r²SCAN+rVV10": [3.8, 5.4, 6.5], "optB88-vdW": [6.0, 7.2, 8.0], "RPBE": [7.2, 8.2, 8.9], "range": [3.4, 2.8, 2.4], "range_without_RPBE": [2.2, 1.8, 1.5]}}}, "in_rev-vdW-DF2": {"apart": {"cyclo[CCCH2CHCHCHCHCH]*": "C to 3 Cu (×2); C to 1 Cu (×2)", "CH2CHCHCHCHCHCC*": "C to 3 Cu; C to 1 Cu (×3)"}, "along_the_path": {"before": {"eV_against_the_top_on_the_structures_mesh": -0.79, "parting_C2–C3_Å": 1.55, "bonded": "C to 3 Cu (×2); C to 1 Cu"}, "top": {"eV_against_the_top_on_the_structures_mesh": 0.0, "parting_C2–C3_Å": 2.36, "bonded": "C to 2 Cu; C to 3 Cu"}, "after": {"eV_against_the_top_on_the_structures_mesh": -0.23, "parting_C2–C3_Å": 3.41, "bonded": "C to 3 Cu; C to 1 Cu"}}, "at_the_top": {"bonds_to_the_slab_Å": {"C1–Cu(s)": [2.15, 2.34], "C2–Cu(s)": [1.92, 2.09, 2.16]}, "own_bonds_Å": {"C1–C2": 1.3, "C3–C6": 1.37, "C6–C8": 1.42, "C8–C10": 1.39, "C10–C12": 1.42, "C1–C14": 1.41, "C12–C14": 1.39}, "bader_charge_e": -0.54, "bader_charges_e": {"C1": -0.36, "C2": -0.33, "C3": -0.02, "C6": -0.01, "C8": -0.04, "C10": -0.03, "C12": -0.01, "C14": 0.0}, "work_function_eV": {"clean": 5.02, "with_it": 4.22}, "d_band_centre_of_the_bonded_atoms_when_clean_eV": -2.44, "largest_move_of_a_slab_atom_Å": 0.14, "wavenumbers_cm-1": "173i 43 49 76 104 156 192 222 249 255 304 360 420 444 523 632 647 710 808 824 833 906 912 940 950 960 1019 1090 1203 1255 1286 1373 1403 1436 1462 1518 1550 1723 3009 3020 3029 3040 3053 3065 3156", "structure_Å": "C1 0.00 0.00 1.75; C2 1.16 0.47 1.39; C3 2.22 -0.05 3.44; H4 2.95 0.75 3.52; H5 1.25 0.12 3.90; C6 2.63 -1.31 3.06; H7 3.69 -1.42 2.79; C8 1.86 -2.50 2.96; H9 2.47 -3.40 2.84; C10 0.50 -2.76 3.12; H11 0.27 -3.82 3.27; C12 -0.65 -1.93 3.16; H13 -1.53 -2.40 3.62; C14 -0.89 -0.68 2.60; H15 -1.85 -0.21 2.79; Cu(s) 1.08 -1.05 -0.04; Cu(s) -0.32 1.31 0.07; Cu(s) 2.35 1.26 0.10"}}, "run_times": ["a search for a fragment's poses with the learned potential PET-MAD (79 atoms): 1,083 s on 16 vCPUs (Intel Xeon).", "a search for a step's saddles with the learned potential PET-MAD (79 atoms): 776 s on 16 vCPUs (Intel Xeon).", "rev-vdW-DF2 search for a saddle and its ends in our DFT code, with the learned potential PET-MAD choosing the steps, 2 runs (79 atoms): 531 to 1,416 s each on 16 vCPUs (AMD EPYC, Intel Xeon).", "rev-vdW-DF2 relaxation of a slab in our DFT code (64 atoms): 33 s on 16 vCPUs (AMD EPYC).", "rev-vdW-DF2 single point on a slab in our DFT code, with a search for lower electronic states, 3 runs (64 to 79 atoms): 61 to 391 s each on 16 vCPUs (AMD EPYC, Intel Xeon).", "r²SCAN+rVV10 single point on a slab in our DFT code, with a search for lower electronic states, 2 runs (64 to 79 atoms): 156 to 246 s each on 16 vCPUs (AMD EPYC, Intel Xeon).", "optB88-vdW single point on a slab in our DFT code, with a search for lower electronic states, 2 runs (64 to 79 atoms): 51 to 187 s each on 16 vCPUs (AMD EPYC, Intel Xeon).", "RPBE single point on a slab in our DFT code, with a search for lower electronic states, 2 runs (64 to 79 atoms): 42 to 121 s each on 16 vCPUs (AMD EPYC, Intel Xeon).", "searches for saddles and their ends with a learned potential, and not DFT (79 atoms): 16 s on one shared H100.", "rev-vdW-DF2 force constants of an adsorbate by finite differences in our DFT code, 3 runs (79 atoms): 451 to 453 s each on 16 vCPUs (AMD EPYC, Intel Xeon)."]}